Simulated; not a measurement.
{"formula": "CuInZrTe3", "space_group": "Cmcm", "property": "band gap", "method": {"name": "HSE06, without phonons or spin–orbit coupling, but for the values that name the coupling", "program": "dft", "known_error": "In our tests on nine compounds of Cu with an early transition metal, HSE06 was usually too wide, by 0.3 eV on average, and in two such oxides of Ag it was within 0.25."}, "notes": ["The change that spin–orbit coupling makes to the gap is from HSE06 made self-consistent with it.", "The remaining notes are on the crystal's structure and ground state.", "r²SCAN+rVV10 puts Cu's and Ag's filled d levels too high, so such a compound's gap is typically 0.6 to 1.1 eV too narrow, and can close."], "caution": "Some of these results are doubtful; see the notes after them.", "structure": {"cell": {"a": 4.049, "b": 14.91, "c": 10.705}, "sites": [["Cu", "4c", 0, 0.4676, 0.25], ["In", "4c", 0, 0.7549, 0.25], ["Zr", "4a", 0, 0, 0], ["Te", "4c", 0, 0.077, 0.25], ["Te", "8f", 0, 0.3638, 0.0563]], "relaxed_in": "r²SCAN+rVV10", "starting_structure": "a calculated one from the Open Quantum Materials Database"}, "values": {"band_gap_eV": 0.11, "gap_type": "direct", "valence_top_at": "Γ", "conduction_bottom_at": "Γ", "least_direct_gap_eV": 0.11, "band_gap_with_spin_orbit_eV": 0.0}, "ground_state": {"method": "r²SCAN+rVV10", "program": "dft", "energy_above_hull_meV_per_atom": 50, "band_gap_eV": 0.0, "band_gap_with_spin_orbit_eV": 0.0, "magnetic_order": "none"}, "notes_on_the_results": {"notes": ["With the coupling, any gap is under 0.05 eV.", "The remaining notes are on the crystal's structure and ground state.", "Spin–orbit coupling takes the ground state's density of states at the Fermi level from 0.04 to 0.07 per eV per atom."]}, "run_times": {"this_property": ["HSE06 single point with band energies, 10 runs (12 atoms): from 25 s (12 k-points, bands at 8 k-points) to 86 s (81 k-points, bands at 5 k-points) on 16 vCPUs (AMD EPYC), summing to 8.6 min.", "HSE06 single point, 3 runs (12 atoms): from 58 s (12 k-points) to 3.4 min (81 k-points) on 16 vCPUs (AMD EPYC), summing to 7.6 min.", "HSE06+SOC single point with band energies (12 atoms, 48 k-points, bands at 1 k-point): 49 min on 16 vCPUs (AMD EPYC).", "Together these used 17 vCPU-hours."]}}